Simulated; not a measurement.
{"formula": "La14Ru3Pt6", "space_group": "P3m1", "property": "plasma frequency and Fermi velocity", "method": {"name": "r²SCAN", "program": "The DFT code and BoltzTraP2 26.3.1", "known_error": "In our tests on 28 metals, its plasma frequencies missed the measured ones by 13% in the median and were mostly too high, most of all in the magnets Fe and FeSn, at 1.7 and 2.6 times the measured."}, "notes": ["BoltzTraP2 interpolated the bands from 677 irreducible k-points. The sums over the Fermi surface are at 300 K, without spin–orbit coupling. The plasma frequency is Drude's, unscreened. All electrons are taken to have one mean free path λ, which isn't calculated. Correlations that make electrons heavier are left out."], "values": {"plasma_frequency_eV": 1.55, "rms_fermi_velocity_1e5_m_per_s": 1.74, "resistivity_times_mean_free_path_1e-16_ohm_m2": 38.4, "lowest_plasma_frequency_eV": 1.49, "highest_plasma_frequency_eV": 1.65, "resistivity_times_mean_free_path_along_best_axis_1e-16_ohm_m2": 34.3, "resistivity_times_mean_free_path_along_worst_axis_1e-16_ohm_m2": 40.9}, "structure": {"cell": {"a": 10.243, "c": 7.255}, "sites": [["La", "1a", 0, 0, 0], ["La", "1b", "1/3", "2/3", 0.489], ["La", "3d", 0.1232, 0.8768, 0.4203], ["La", "3d", 0.2091, 0.7909, 0.9131], ["La", "3d", 0.5344, 0.4656, 0.2527], ["La", "3d", 0.7939, 0.2061, 0.7709], ["Ru", "1a", 0, 0, 0.6266], ["Ru", "1b", "1/3", "2/3", 0.1277], ["Ru", "1c", "2/3", "1/3", 0.0282], ["Pt", "3d", 0.4808, 0.5192, 0.6499], ["Pt", "3d", 0.8517, 0.1483, 0.1561]], "relaxed_in": "r²SCAN", "starting_structure": "a calculated one from the Alexandria database"}, "ground_state": {"method": "r²SCAN", "program": "dft", "energy_above_hull_meV_per_atom": 20, "magnetic_order": "none"}, "notes_on_the_results": {"notes": ["The plasma frequency is 1.49 eV in the ab plane and 1.65 along c, with a root mean square of 1.55. On their own k-mesh, these sums have 0.86 states per eV and atom at the Fermi level.", "The resistivity times λ is 40.9 × 10⁻¹⁶ Ω m² in the ab plane and 34.3 along c, with a harmonic mean of 38.4."]}, "run_times": {"this_property": ["r²SCAN single point with band energies, 10 runs (23 atoms, 72 k-points): from 43 s (bands at 24 k-points) to 6.3 min (bands at 339 k-points) on 16 vCPUs (Intel Xeon), summing to 40 min.", "BoltzTraP2, band interpolation and Boltzmann transport, 5 runs (23 atoms, 13 bands): from 2 s (24 irreducible k-points) to 5 s (677 irreducible k-points) on 4 vCPUs (Intel Xeon), summing to 15 s.", "Together these used 11 vCPU-hours."]}}